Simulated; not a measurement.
{"formula": "Rb3Cd2Cl7", "space_group": "I4/mmm", "property": "dielectric response", "method": {"name": "r²SCAN perturbation theory for the field, and r²SCAN+rVV10 finite displacements for the vibrations, at 0 K", "program": "dft", "known_error": "In our tests against measurements, in r²SCAN, electronic permittivities of main-group and closed-shell compounds were typically 4% too high (65 crystals), and static ones under 20 were 4% off (85, mostly measured at room temperature)."}, "notes": ["The indices and the reflectance, at normal incidence, hold well below the gap and above the vibrations, and the polarisability is by Clausius and Mossotti's relation. A single permittivity is a mean over directions, and the single index and the reflectance follow from the mean electronic permittivity. The principal indices are listed lowest first, and the birefringence is their spread.", "Tensors have x along a and y in the plane of a and b, and a Born tensor is that of the atom at its site's listed position, with a row for each direction of the field. An element's sites are numbered in the structure's order.", "The listed frequencies are harmonic, at Γ and transverse, with each degenerate set given once. Stability away from Γ wasn't calculated.", "The remaining notes are on the crystal's structure and ground state.", "The gap of a halide in r²SCAN+rVV10 is typically 25 to 35% too narrow, by our tests."], "structure": {"cell": {"a": 5.178, "c": 26.273}, "sites": [["Rb", "2a", 0, 0, 0], ["Rb", "4e", 0, 0, 0.18], ["Cd", "4e", 0, 0, 0.3999], ["Cl", "2b", 0, 0, 0.5], ["Cl", "4e", 0, 0, 0.3024], ["Cl", "8g", 0, 0.5, 0.095]], "relaxed_in": "r²SCAN+rVV10", "starting_structure": "a calculated one from the Materials Cloud three-dimensional crystals database, as copied in the data set Massive Atomic Diversity"}, "values": {"static_permittivity": 9.49, "electronic_permittivity": 2.82, "ionic_permittivity": 6.67, "refractive_index": 1.68, "principal_refractive_indices": [1.668, 1.686, 1.686], "birefringence": 0.017, "reflectance_below_the_gap": 0.064, "electronic_polarisability_Å3_per_formula_unit": 31.8, "static_permittivity_tensor": [[11.1, 0, 0], [0, 11.1, 0], [0, 0, 6.23]], "electronic_permittivity_tensor": [[2.84, 0, 0], [0, 2.84, 0], [0, 0, 2.78]], "born_charges_e": [{"site": "Rb1", "mean": 1.23, "tensor": [[1.27, 0, 0], [0, 1.27, 0], [0, 0, 1.14]]}, {"site": "Rb2", "mean": 1.23, "tensor": [[1.19, 0, 0], [0, 1.19, 0], [0, 0, 1.33]]}, {"site": "Cd", "mean": 2.51, "tensor": [[2.59, 0, 0], [0, 2.59, 0], [0, 0, 2.34]]}, {"site": "Cl1", "mean": -1.24, "tensor": [[-0.89, 0, 0], [0, -0.89, 0], [0, 0, -1.94]]}, {"site": "Cl2", "mean": -1.21, "tensor": [[-0.97, 0, 0], [0, -0.97, 0], [0, 0, -1.69]]}, {"site": "Cl3", "mean": -1.26, "tensor": [[-2.07, 0, 0], [0, -0.93, 0], [0, 0, -0.79]]}], "infrared_active_frequencies_cm-1": [43, 47, 65, 72, 87, 89, 94, 107, 229, 252, 264], "permittivity_that_each_adds": [0.03, 2.39, 0.05, 0.65, 0.27, 0.14, 1.85, 0.72, 0.19, 0.05, 0.33], "other_optical_frequencies_cm-1": [30, 53, 75, 78, 90, 91, 93, 94, 137, 242, 263], "highest_polar_longitudinal_frequency_cm-1": 291}, "ground_state": {"method": "r²SCAN+rVV10", "program": "dft", "energy_above_hull_meV_per_atom": 15, "magnetic_order": "none"}, "notes_on_the_results": {"notes": ["Of the 6.67 that the ions add to the mean permittivity, 2.39 comes from the vibration at 47 cm⁻¹ (kinetic energy 54% Rb, 31% Cl and 15% Cd), 1.85 from that at 94 cm⁻¹ (83% Cl and 10% Cd) and 0.72 from that at 107 cm⁻¹ (73% Cl and 22% Cd). The polar vibrations' mean frequency, weighted by what each adds and taken over inverse squares, is 66 cm⁻¹.", "The lowest optical vibration's kinetic energy is 50% Rb, 25% Cd and 24% Cl, and the highest one's 88% Cl and 12% Cd.", "The structure's symmetry forbids piezoelectricity."]}, "run_times": {"this_property": ["r²SCAN+rVV10 finite-difference Γ-point phonons with their ground state (12 atoms, 25 k-points): 30 s on 16 vCPUs (AMD EPYC).", "r²SCAN DFPT permittivity and Born charges with their ground state (12 atoms, 25 k-points, further k-points of its own for the field's response): 47 s on 4 vCPUs (AMD EPYC).", "Together these used 11 vCPU-minutes."]}}